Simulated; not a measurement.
{"formula": "MgFe3Rh4", "space_group": "R-3m", "property": "magnetic moments under pressure", "method": {"name": "r²SCAN, from cells of slightly less and more volume with the shape and atoms relaxed, at 0 K", "program": "dft", "known_error": "In our tests of r²SCAN on three strongly magnetic metals, the net moment's fall with pressure was within 12% of the measured one in two of them, but three times too small in YFe₂, and in 29 crystals whose d ln m/d ln V was 1 or more, another meta-GGA found no magnetic order in half, and typically differed by a factor of two in the rest."}, "notes": ["The remaining notes are on the crystal's structure and ground state.", "r²SCAN can give a metal moments that are too large, or that the real one lacks, and can choose the wrong order."], "caution": "The crystal's structure or ground state is in some doubt; see the notes after the results.", "structure": {"cell": {"a": 4.26, "c": 20.897}, "sites": [["Mg", "3a", 0, 0, 0], ["Fe", "3b", 0, 0, 0.5], ["Fe", "6c", 0, 0, 0.2513], ["Rh", "6c", 0, 0, 0.1281], ["Rh", "6c", 0, 0, 0.3781]], "relaxed_in": "r²SCAN", "starting_structure": "a guess, made by putting other elements into another crystal's structure, and relaxing or resizing it with learned potentials"}, "values": {"log_moment_slope_with_log_volume": 0.28, "hydrostatic_bulk_modulus_GPa": 190}, "ground_state": {"method": "r²SCAN", "program": "dft", "energy_above_hull_meV_per_atom": 0, "magnetic_order": "ferromagnetic"}, "notes_on_the_results": {"notes": ["With 2% less and more volume (steps of 0.02 in ln V), and the shape and atoms relaxed, in the same magnetic order, the pressure changes by +3.98 and −3.62 GPa, which is a bulk modulus of 190 GPa. Each 1% of volume changes a by 0.33% and c by 0.35%.", "The integral of the spin density's size, which is 1.87 μB per atom, changes by −0.56% when squeezed and by +0.57% when stretched, so d ln m/d ln V is 0.28. The net moment changes by −0.043 and +0.044 μB per formula unit.", "The remaining notes are on the crystal's structure and ground state.", "The ground state leaves out spin–orbit coupling, which is strong on Rh, and can change or remove the moments, and with them the order and any gap."]}, "run_times": {"this_property": ["r²SCAN relaxation in a fixed cell, 5 runs (8 atoms, 864 k-points, spin-polarised): from 13 s to 19 s (both of those: 3 steps) on 16 vCPUs (AMD EPYC), summing to 81 s."]}}